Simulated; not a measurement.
{"formula": "BiTeI", "space_group": "P3m1", "property": "the electronic and static permittivities, Born charges and optical vibrations at Γ", "method": {"name": "the dielectric response, starting from the crystal as relaxed in r²SCAN+D4", "program": "our DFT code", "run_in": "r²SCAN+D4", "as_run": ["Our DFT code calculated the response to a field by perturbation theory in r²SCAN, and the vibrations at Γ from displacements in r²SCAN+D4, for the relaxed crystal."], "by_quantity": ["birefringence: r²SCAN, of the electrons alone, at long wavelengths; in size", "electronic permittivity: r²SCAN", "refractive index: r²SCAN, of the electrons alone, at long wavelengths"], "in_general": "Perturbation theory gives the electronic permittivity and, except in most magnets, the Born charges. Where it can't take the ground state's functional, another stands in. Harmonic vibrations give the ions' part. Against measurements, r²SCAN's electronic permittivity was typically 5% off (HSE06's 2%), at worst 31% high or 66% low, and the top frequency 3%. Across 120 crystals, r²SCAN's static permittivity was typically 4% off below 20, and 21% above. Our DFT code gives the electrons' response and force constants. A repeat uses VASP. Our own scripts take slopes where runs give only forces or Berry phases, impose symmetry and sum rules, find the modes, and apply Gonze and Lee's formulas.", "caveats": ["It is sometimes given in P3, a subgroup of this structure's P3m1."]}, "notes": ["Our DFT code calculated the response to a field by perturbation theory in r²SCAN, and the vibrations at Γ from displacements in r²SCAN+D4, for the relaxed crystal."], "structure": {"cell": {"a": 4.373, "c": 7.075}, "sites": [["Bi", "1a", 0, 0, 0], ["Te", "1b", "1/3", "2/3", 0.2395], ["I", "1c", "2/3", "1/3", 0.7037]], "relaxed_in": "r²SCAN+D4", "starting_structure": "a calculated one from the Materials Project"}, "values": {"electronic_permittivity": "10.14 (in r²SCAN)", "static_permittivity": 25.7, "refractive_index": "3.185 (in r²SCAN)", "birefringence": "0.809 (in r²SCAN)", "lowest_optical_vibration_at_Γ_in_cm⁻¹": 60, "highest_vibration_at_Γ_without_the_longitudinal_shift_in_cm⁻¹": 152, "highest_vibration_at_Γ_with_the_longitudinal_shift_in_cm⁻¹": 155}, "notes_on_the_results": {"notes": ["Electronic permittivity ε∞, with the ions held: 11.78 in the plane of a and b and 6.88 along c, with a mean of 10.14. Well below the gap and above the vibrations, the mean gives a refractive index of 3.185, and the birefringence is 0.809, with the lower index for a field along c.", "Born charges in e, as means over directions: Bi +4.23 (principal values +1.68, +5.50 and +5.50), Te −1.90 (principal values −2.80, −2.80 and −0.11), I −2.33 (principal values −2.70, −2.70 and −1.57). For a shift and a field along c they are +1.68, −0.11 and −1.57.", "Static permittivity, with the ions free and the cell held: 34.6 in the plane of a and b and 8.00 along c, with a mean of 25.7. Of the 15.6 that the ions add to the mean, 12.8 comes from the vibration at 60 cm⁻¹ (kinetic energy 65% I and 34% Bi) and 2.42 from that at 108 cm⁻¹ (72% Te and 21% Bi). The polar vibrations' mean frequency, weighted by what each adds and taken over inverse squares, is 64 cm⁻¹.", "Optical vibrations at Γ, without the longitudinal shift, in cm⁻¹: 60* (×2), 100*, 108* (×2), 152*. Those marked * are infrared-active. The lowest one's kinetic energy is 65% I and 34% Bi, and the highest one's 52% Te and 46% Bi. With the field that a long polar wave brings, the highest frequency in any direction is 155 cm⁻¹, and that vibration's kinetic energy is 49% Bi and 47% Te."]}, "run_times": {"this_calculation": ["Our DFT code, r²SCAN+D4 finite-difference Γ-point phonons with their ground state (3 atoms, 144 k-points): 95 s on 4 vCPUs (Intel Xeon).", "Our DFT code, r²SCAN DFPT permittivity and Born charges with their ground state (3 atoms, 144 k-points, 144-point k-mesh for the field's response in a reduced basis): 3.4 min on 4 vCPUs (Intel Xeon).", "Together these used 20 vCPU-minutes."]}}